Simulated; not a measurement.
{"material": "amorphous SiO₂/largely crystalline HfO₂ with an oxide layer of 50% Be and 50% Ho, at 10.9×10¹⁴ cations/cm²", "family": "thinner and thicker dipole layers between amorphous silica and largely crystalline hafnia", "design": {"dopant": "Ho", "codopant": "Be", "share": 50, "cations": 12}, "added_cations_1e14_per_cm2": {"Be": 5.44, "Ho": 5.44}, "method": "Learned potentials made this structure. NEP89 quenched the two films, and PET-MAD relaxed them, and then, with every mass set to 25 u, melted the middle of the stack at 5000 K, held it at 3200 K for 4.5 ps, cooled it to 1400 K in 9 ps and then to 100 K, and relaxed it. r²SCAN in our DFT code at 500 eV (PAW, Γ point, dipole correction) then relaxed it for up to 12 steps, towards 0.12 eV/Å. Atoms tagged 0 stayed where the potentials put them, and those tagged 2 moved as one body. The undoped stacks' and crystalline oxides' values were calculated beforehand in our DFT code, with the same PAW files. A threshold shift is the vacuum step of a blank, which is the same stack with a layer of HfO₂, less this stack's. The learned potential is poor for open 4f shells, so it melted Y in place of Ho, and only the DFT relaxation tells the two apart. There Ho is trivalent, with its 4f electrons held in the core, so their levels are left out of the gap. The blank's layer has as many cations as this one. What HSE06 adds to the blank is taken from a blank with eight. No cell was tested for whether bonds still join the silica to the hafnia.", "check_against_measurements": "At this dose the method failed its check. With La, Al and Y, mean shifts from the blank were 0.37 V off, where predicting no shift gives 0.29, though the three came out in the measured order. From the stack with no layer, which wasn't the check's zero, they were 0.20 V off. The measured values were interpolated or scaled from other doses, and the other elements and quantities are unchecked at this one. No measured shift was compared for Be. No measured shift was compared for Ho.", "limits": "There is no silicon channel, gate metal or fixed charge, and the layer was put at the interface by hand. The potentials have no explicit long-range electrostatics. PET-MAD's energies favour large dipoles more than r²SCAN's do, so it probably exaggerates differences between layers. The slab's free faces can set its gap. The melt's height is fixed by an assumed volume for each oxide, which the added thickness mostly repeats.", "note": "This is one small glass. Its step scatters from glass to glass by 0.6 to 1.2 V, depending on the layer, so only the mean of many is a prediction. A state's shares are as our DFT code divides it among the atoms, and another division would give other shares.", "caution": "Some of these results are doubtful; see the notes after them.", "zero_of_the_shifts": "The blank only adds HfO₂ to HfO₂, which should shift nothing, yet its vacuum step lies 0.41 ± 0.05 V from that of the stack with no layer, for an unknown cause. So the zero of these shifts is unsure by about that much, and those from the blank were mostly more negative than the measured ones. This layer's mean shift is negative from the blank and positive from the stack with no layer, so the calculation doesn't show which way it moves a threshold.", "threshold_shift_of_all_cells_V": {"mean": -0.375, "standard_error": 0.075, "cells": 128, "mean_from_the_stack_with_no_layer": 0.035}, "r2SCAN": {"vacuum_step_hafnia_less_silica_eV": -0.424, "slab_gap_eV": 3.282, "highest_filled_state_shares": {"O": 0.96, "Si": 0.0, "Hf": 0.04, "Ho": 0.0, "Be": 0.0}, "lowest_empty_state_shares": {"O": 0.59, "Si": 0.4, "Hf": 0.0, "Ho": 0.01, "Be": 0.0}, "threshold_shift_V": -0.644, "largest_force_left_eV_per_angstrom": 0.105, "dopants": {"Be": {"effective_coordination_number": 3.22, "oxygen_bond_angstrom": 1.58, "share_of_its_oxygens_on_Si": 0.68, "share_of_its_oxygens_on_Hf": 0.47}, "Ho": {"effective_coordination_number": 4.96, "oxygen_bond_angstrom": 2.244, "share_of_its_oxygens_on_Si": 0.64, "share_of_its_oxygens_on_Hf": 0.46}}, "Si_O_Si_bridges": 36, "oxygens_on_one_Si": 24, "O_O_bonds": 0}, "structure_from_the_learned_potentials": {"cell_angstrom": [10.5, 10.5, 29.0], "elements": "O O Si O Si O Si O O O O Si O Si O O Si O O O O O O Si O O O O Si O O O Si Si Si O O Si O O Si O Si O O Si Si O O Si O Si Si O Si Si O O O O O O O O O O O Si O O Si Si Hf O O Hf O Hf Hf O O O O O O Hf O Hf O O O O O Hf Hf O Hf Hf O O Hf Hf O O Hf Hf Hf O O Hf O Hf O O O O O O Hf Hf O O O Hf O Hf O O O O O O O O O O O O Hf O O O Hf Hf Ho Be Ho Ho Ho O O Be Ho Be O O O Be O Ho O O O O O Be O Be O O O", "tags": "111000110001001010101111110011110111101001001100010100001011100110110101222222112212222211212222122111211211212111222212121211211121111121121121111111111111111111111111111", "positions_angstrom": [[4.58, 2.822, 9.485], [0.434, 8.52, 14.232], [9.482, 8.918, 13.608], [10.055, 2.446, 9.001], [4.059, 4.326, 6.051], [10.076, 6.903, 7.843], [5.538, 6.292, 10.899], [10.392, 2.309, 13.823], [9.13, 8.247, 5.964], [6.52, 6.773, 7.806], [8.006, 0.011, 5.896], [5.634, 1.893, 16.498], [5.602, 4.932, 5.985], [1.937, 6.441, 5.743], [1.363, 7.124, 9.785], [5.473, 0.71, 6.634], [7.582, 4.267, 12.302], [7.048, 4.171, 8.038], [8.245, 3.302, 10.845], [9.766, 10.467, 7.749], [8.8, 0.359, 10.212], [5.766, 7.685, 10.083], [5.275, 0.439, 9.568], [3.921, 1.239, 9.376], [2.158, 4.915, 11.029], [9.504, 8.833, 11.981], [3.003, 5.303, 5.205], [2.064, 6.485, 7.368], [9.942, 1.131, 14.853], [9.168, 4.487, 12.78], [0.441, 2.891, 11.298], [2.926, 6.451, 14.54], [3.913, 1.186, 6.478], [8.392, 9.394, 10.926], [4.812, 4.203, 8.674], [1.199, 9.128, 19.22], [4.487, 6.673, 12.056], [9.46, 9.825, 6.259], [6.513, 2.998, 12.57], [7.665, 1.368, 8.091], [1.809, 9.397, 6.001], [8.154, 8.255, 9.801], [6.841, 5.403, 6.983], [6.835, 9.361, 8.01], [7.154, 9.958, 11.834], [9.797, 3.477, 10.265], [6.793, 7.977, 8.865], [0.389, 10.054, 5.475], [3.007, 0.001, 5.768], [3.618, 5.057, 15.149], [3.948, 2.685, 5.759], [1.724, 3.605, 11.942], [1.074, 7.456, 8.204], [0.328, 6.162, 5.438], [9.141, 1.09, 8.765], [9.542, 6.713, 6.316], [2.917, 0.857, 10.6], [3.537, 4.511, 7.532], [6.407, 2.824, 15.388], [4.842, 5.343, 9.766], [10.224, 4.949, 9.869], [3.166, 1.264, 7.923], [1.465, 8.93, 7.564], [8.362, 7.984, 14.365], [5.319, 0.48, 15.758], [2.218, 7.992, 5.239], [9.385, 3.855, 17.787], [10.281, 3.935, 13.814], [8.254, 5.712, 6.203], [2.772, 2.517, 12.466], [6.946, 0.243, 7.14], [3.175, 0.919, 12.259], [9.848, 9.098, 23.357], [2.845, 2.601, 21.789], [8.094, 5.005, 23.784], [8.097, 1.19, 22.269], [9.843, 2.603, 21.786], [4.596, 1.19, 22.272], [4.751, 5.492, 18.33], [7.928, 1.359, 20.075], [2.845, 7.848, 21.772], [1.096, 10.242, 23.789], [3.475, 10.498, 17.995], [8.1, 10.247, 23.79], [9.847, 5.321, 21.97], [6.347, 9.099, 23.361], [6.345, 0.075, 21.98], [1.098, 6.436, 22.252], [5.462, 8.492, 15.032], [8.051, 3.905, 19.991], [4.593, 10.246, 23.795], [9.398, 9.02, 17.676], [9.852, 7.849, 21.77], [2.847, 3.854, 23.37], [6.346, 3.857, 23.365], [8.094, 2.561, 23.741], [2.544, 3.21, 19.724], [9.845, 3.855, 23.368], [9.848, 0.075, 21.974], [1.851, 2.622, 17.78], [8.046, 0.008, 18.416], [8.066, 5.437, 18.638], [4.598, 2.559, 23.746], [8.093, 9.19, 19.89], [6.25, 8.18, 19.689], [1.097, 1.19, 22.268], [9.751, 2.669, 19.646], [1.153, 6.829, 20.185], [1.096, 7.8, 23.728], [9.974, 7.966, 19.61], [1.097, 4.999, 23.786], [0.941, 4.876, 17.547], [4.415, 4.241, 14.043], [9.738, 1.146, 18.317], [6.346, 5.322, 21.964], [8.099, 7.806, 23.723], [6.342, 2.601, 21.785], [2.848, 5.319, 21.972], [2.84, 7.94, 19.652], [8.097, 6.439, 22.25], [4.75, 5.608, 16.217], [4.598, 5.003, 23.786], [8.178, 6.727, 20.168], [2.846, 9.097, 23.36], [2.72, 5.05, 18.462], [8.179, 3.73, 16.106], [1.092, 2.556, 23.742], [8.048, 5.846, 16.428], [7.087, 4.78, 13.991], [6.646, 1.612, 17.788], [6.348, 7.852, 21.771], [9.922, 6.375, 18.246], [3.79, 7.606, 17.836], [1.183, 1.598, 20.106], [4.574, 6.643, 20.116], [1.229, 6.645, 16.506], [4.6, 7.806, 23.723], [4.465, 9.225, 20.027], [6.29, 2.763, 19.612], [2.846, 0.074, 21.976], [4.581, 3.921, 19.697], [4.678, 1.387, 20.072], [4.597, 6.438, 22.251], [4.441, 9.213, 16.733], [6.519, 6.576, 15.05], [1.041, 5.614, 10.053], [1.228, 0.369, 17.858], [9.726, 7.446, 16.218], [2.472, 6.672, 12.397], [2.351, 10.385, 13.192], [6.515, 4.186, 17.965], [2.28, 7.414, 15.667], [6.582, 1.488, 10.885], [5.868, 3.64, 13.98], [6.246, 9.42, 17.978], [6.871, 5.545, 11.488], [4.793, 0.745, 12.528], [4.258, 0.106, 19.35], [9.061, 10.465, 14.046], [6.139, 10.148, 13.851], [8.882, 1.844, 15.829], [4.327, 2.645, 16.979], [9.979, 4.443, 15.314], [6.428, 6.717, 18.313], [0.744, 0.397, 15.512], [2.912, 3.008, 16.751], [0.73, 4.12, 19.601], [1.687, 9.789, 14.572], [2.629, 8.957, 15.657], [1.215, 4.514, 13.258], [2.426, 4.22, 15.923]]}, "structure_after_r2SCAN": {"cell_angstrom": [10.5, 10.5, 29.0], "elements": "O O Si O Si O Si O O O O Si O Si O O Si O O O O O O Si O O O O Si O O O Si Si Si O O Si O O Si O Si O O Si Si O O Si O Si Si O Si Si O O O O O O O O O O O Si O O Si Si Hf O O Hf O Hf Hf O O O O O O Hf O Hf O O O O O Hf Hf O Hf Hf O O Hf Hf O O Hf Hf Hf O O Hf O Hf O O O O O O Hf Hf O O O Hf O Hf O O O O O O O O O O O O Hf O O O Hf Hf Ho Be Ho Ho Ho O O Be Ho Be O O O Be O Ho O O O O O Be O Be O O O", "tags": "111000110001001010101111110011110111101001001100010100001011100110110101222222112212222211212222122111211211212111222212121211211121111121121121111111111111111111111111111", "positions_angstrom": [[4.652, 2.835, 9.434], [0.18, 8.9, 14.218], [9.317, 9.333, 13.476], [10.055, 2.446, 9.001], [4.059, 4.326, 6.051], [10.076, 6.903, 7.843], [5.517, 6.38, 10.837], [10.481, 2.734, 13.772], [9.13, 8.247, 5.964], [6.52, 6.773, 7.806], [8.006, 0.011, 5.896], [5.348, 2.194, 16.246], [5.602, 4.932, 5.985], [1.937, 6.441, 5.743], [1.382, 7.139, 9.78], [5.473, 0.71, 6.634], [7.585, 4.414, 12.169], [7.048, 4.171, 8.038], [8.258, 3.386, 10.802], [9.766, 10.467, 7.749], [8.758, 0.407, 10.193], [5.689, 7.764, 10.008], [5.252, 0.446, 9.564], [3.926, 1.281, 9.364], [2.222, 4.922, 10.824], [9.466, 8.993, 11.9], [3.003, 5.303, 5.205], [2.064, 6.485, 7.368], [9.825, 1.55, 14.658], [9.156, 4.755, 12.615], [0.452, 2.972, 11.254], [2.716, 6.808, 14.227], [3.913, 1.186, 6.478], [8.306, 9.461, 10.873], [4.848, 4.228, 8.653], [0.915, 9.591, 18.973], [4.482, 6.788, 11.985], [9.46, 9.825, 6.259], [6.417, 3.223, 12.389], [7.665, 1.368, 8.091], [1.809, 9.397, 6.001], [8.13, 8.254, 9.806], [6.841, 5.403, 6.983], [6.835, 9.361, 8.01], [7.055, 10.034, 11.742], [9.806, 3.522, 10.217], [6.793, 7.977, 8.865], [0.389, 10.054, 5.475], [3.007, 0.001, 5.768], [3.454, 5.442, 14.852], [3.948, 2.685, 5.759], [1.722, 3.737, 11.858], [1.074, 7.456, 8.204], [0.328, 6.162, 5.438], [9.141, 1.09, 8.765], [9.542, 6.713, 6.316], [2.887, 1.03, 10.578], [3.537, 4.511, 7.532], [6.13, 3.087, 15.131], [4.858, 5.372, 9.739], [10.248, 4.968, 9.742], [3.166, 1.264, 7.923], [1.465, 8.93, 7.564], [8.052, 8.551, 14.187], [5.066, 0.772, 15.517], [2.218, 7.992, 5.239], [9.14, 4.261, 17.499], [10.275, 4.341, 13.708], [8.254, 5.712, 6.203], [2.797, 2.727, 12.46], [6.946, 0.243, 7.14], [3.15, 1.119, 12.229], [9.594, 9.563, 23.036], [2.591, 3.066, 21.467], [7.84, 5.47, 23.462], [7.843, 1.656, 21.947], [9.589, 3.068, 21.464], [4.342, 1.656, 21.95], [4.474, 5.936, 18.041], [7.687, 1.807, 19.767], [2.591, 8.313, 21.45], [0.842, 10.708, 23.468], [3.207, 10.821, 17.74], [7.846, 10.712, 23.468], [9.593, 5.786, 21.648], [6.093, 9.564, 23.04], [6.091, 0.54, 21.658], [0.844, 6.901, 21.93], [5.279, 8.769, 14.829], [7.785, 4.348, 19.687], [4.339, 10.711, 23.473], [9.132, 9.394, 17.41], [9.598, 8.314, 21.448], [2.593, 4.319, 23.048], [6.092, 4.322, 23.043], [7.84, 3.026, 23.419], [2.325, 3.635, 19.382], [9.591, 4.32, 23.046], [9.594, 0.54, 21.652], [1.565, 3.032, 17.432], [7.803, 0.404, 18.155], [7.826, 5.855, 18.332], [4.344, 3.024, 23.424], [7.847, 9.634, 19.64], [6.014, 8.583, 19.387], [0.842, 1.655, 21.946], [9.505, 3.106, 19.321], [0.925, 7.271, 19.852], [0.842, 8.265, 23.406], [9.728, 8.386, 19.306], [0.843, 5.464, 23.464], [0.659, 5.245, 17.203], [4.358, 4.697, 13.76], [9.475, 1.561, 18.008], [6.092, 5.787, 21.642], [7.845, 8.271, 23.401], [6.088, 3.066, 21.463], [2.594, 5.784, 21.65], [2.584, 8.445, 19.36], [7.843, 6.904, 21.928], [4.561, 6.023, 15.921], [4.344, 5.468, 23.464], [7.927, 7.173, 19.845], [2.592, 9.562, 23.038], [2.492, 5.38, 18.088], [7.857, 4.123, 15.836], [0.838, 3.021, 23.42], [7.784, 6.27, 16.093], [7.088, 4.933, 13.872], [6.375, 1.953, 17.517], [6.094, 8.317, 21.449], [9.674, 6.77, 17.946], [3.555, 7.952, 17.584], [0.943, 2.028, 19.766], [4.303, 7.086, 19.816], [0.992, 7.02, 16.217], [4.346, 8.27, 23.401], [4.258, 9.667, 19.757], [6.054, 3.186, 19.285], [2.592, 0.538, 21.654], [4.386, 4.375, 19.382], [4.388, 1.844, 19.738], [4.343, 6.903, 21.929], [4.191, 9.539, 16.471], [6.267, 6.856, 14.68], [1.078, 5.584, 9.932], [0.987, 0.828, 17.649], [9.471, 7.816, 15.98], [2.431, 6.781, 12.065], [2.22, 10.666, 13.114], [6.351, 4.538, 17.558], [2.01, 7.758, 15.338], [6.524, 1.576, 10.845], [5.732, 3.888, 13.761], [6.02, 9.795, 17.694], [6.9, 5.727, 11.393], [4.772, 0.918, 12.448], [4.024, 0.523, 19.059], [8.991, 10.936, 13.724], [6.151, 10.366, 13.804], [8.658, 2.282, 15.488], [4.051, 2.955, 16.734], [9.894, 4.913, 15.163], [6.181, 7.09, 18.035], [0.547, 0.755, 15.375], [2.663, 3.382, 16.438], [0.501, 4.538, 19.281], [1.495, 10.128, 14.451], [2.431, 9.267, 15.431], [1.189, 4.848, 13.012], [2.269, 4.573, 15.558]]}, "notes_on_the_results": {"known_limit": "Where our DFT code holds a lanthanide's 4f shell in the core, it uses pslibrary's PAW files with an added f projector. That projector was set by agreement with VASP, so a repeat in VASP isn't wholly independent. "}, "run_times": ["melt and quench of 2 cells with the learned potential PET-MAD, 64 runs (171 atoms): 2,297 to 5,352 s each on 4 vCPUs (AMD EPYC, Intel Xeon).", "r²SCAN relaxation in our DFT code, 128 runs (171 atoms): 134 to 730 s each on 16 vCPUs (AMD EPYC, Intel Xeon).", "HSE06 single point in our DFT code, 4 runs (171 atoms): 404 to 484 s each on 16 vCPUs (AMD EPYC)."]}